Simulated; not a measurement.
{"formula": "VClF", "space_group": "C2/m", "property": "band gap", "method": {"name": "HSE06, without phonons or spin–orbit coupling", "program": "dft", "known_error": "In our tests on 44 magnetic insulators of 3d metals, HSE06 missed the measured gap, mostly an edge of absorption, by 0.7 eV on average, and was usually too wide."}, "notes": ["Excitations within a partly filled d shell can absorb light far below this gap.", "Coordinates of k are in the reciprocal axes of the conventional cell.", "The remaining notes are on the crystal's structure and ground state.", "r²SCAN+U+rVV10 can choose the wrong magnetic order, or give one to a crystal that really has none."], "values": {"band_gap_eV": 4.35, "gap_type": "direct", "valence_top_at": "zone-boundary point k = (0, 0, 0.5)", "conduction_bottom_at": "zone-boundary point k = (0, 0, 0.5)", "least_direct_gap_eV": 4.35, "sizes_of_the_largest_moments_within_atomic_spheres_μB": {"V": 2.23}}, "structure": {"cell": {"a": 11, "b": 3.432, "c": 5.724, "beta": 109.98}, "sites": [["V", "4i", 0.249, 0, 0.2595], ["Cl", "4i", 0.1075, 0, 0.818], ["F", "4i", 0.3379, 0, 0.6445]], "relaxed_in": "r²SCAN+U+rVV10 (U = 1 eV on V)", "starting_structure": "a calculated one from the Alexandria database"}, "ground_state": {"method": "r²SCAN+U+rVV10", "program": "dft", "energy_above_hull_meV_per_atom": 69, "band_gap_eV": 3.2, "magnetic_order": "antiferromagnetic"}, "notes_on_the_results": {"notes": ["The conduction bands are as low at a point near k = (0.95, 0.27, −0.21), to within 0.01 eV."]}, "run_times": {"this_property": ["HSE06 single point with band energies (6 atoms, 72 k-points, bands at 9 k-points, spin-polarised): 28 s on 16 vCPUs (Intel Xeon)."]}}